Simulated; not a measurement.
{"formula": "Zr2PtAuAl2", "space_group": "P-6m2", "property": "magnetic ground state among collinear orders", "method": {"name": "r²SCAN", "program": "dft", "known_error": "On metals with no moment on V to Ni or in an f shell in our tests, it told rightly whether a magnet has a net moment or is an antiferromagnet in 4 of 7, gave moments to 7 of 18 that have no magnetic order, and made weak magnets' moments several times too large. Its competing phases and elements may have used any of our builds. Put on one zero, their energies agreed within 0.13 meV per atom in nine of ten, but about one magnetic run in fifty ended in another state."}, "notes": ["The moments are spins alone, and a site's is that within a sphere whose radius is about 0.4 of its atom's shortest bond.", "The values with spin–orbit coupling rest on a further run, with no atom moved and the spins started along c. All the others leave it out.", "r²SCAN can give a metal moments that are too large, or that the real one lacks, and can choose the wrong order."], "caution": "Some of these results are doubtful; see the notes after them.", "structure": {"cell": {"a": 4.435, "c": 6.334}, "sites": [["Zr", "2g", 0, 0, 0.2417], ["Pt", "1c", "1/3", "2/3", 0], ["Au", "1f", "2/3", "1/3", 0.5], ["Al", "1d", "1/3", "2/3", 0.5], ["Al", "1e", "2/3", "1/3", 0]], "relaxed_in": "r²SCAN", "starting_structure": "a calculated one from the Open Quantum Materials Database"}, "values": {"magnetic_order": "ferromagnetic", "kind_of_order_is_decided_in_this_method": false, "net_moment_μB_per_formula_unit": 1.14, "magnetisation_T": 0.12, "site_moments_μB": {"Zr": 0.32, "Pt": 0.08, "Au": 0.04}, "spin_polarisation_at_fermi_level_percent": -4, "with_spin_orbit": {"sizes_of_spin_moments_μB": {"Zr": 0.32}, "net_spin_moment_μB_per_formula_unit": 1.18}, "without_it_on_the_same_k_points": {"sizes_of_spin_moments_μB": {"Zr": 0.35}, "net_spin_moment_μB_per_formula_unit": 1.3}, "list_of_orders": [{"order": "parallel spins", "energy_meV_per_magnetic_atom": 0}, {"order": "spins opposed in none of the Zr–Zr pairs at 3.27 Å and 2/3 at 4.44 Å", "energy_meV_per_magnetic_atom": 9.4}, {"order": "spins opposed in all of the Zr–Zr pairs at 3.27 Å and 2/3 at 4.44 Å", "energy_meV_per_magnetic_atom": 13.7}, {"order": "spins opposed in all of the Zr–Zr pairs at 3.27 Å and none at 4.44 Å (0.2 μB on Zr)", "energy_meV_per_magnetic_atom": 18.0}]}, "ground_state": {"method": "r²SCAN", "program": "dft", "energy_above_hull_meV_per_atom": 110}, "notes_on_the_results": {"notes": ["By their coarse meshes of k-points, the list's energies can be several meV off.", "The polarisation is averaged over about 0.1 eV, and is negative since it favours the minority spin.", "The magnetic order is undecided, since the lowest states are too close to rank with confidence. One of them has opposed spins and no net moment, and the values are for another.", "This is the lowest state found from nine collinear starts. The list's distances and energies, per Zr, are from rougher runs with fewer k-points, on the structure relaxed from parallel spins. With the two compared states relaxed and with the full k-points, the best other state lies 3.8 meV per Zr higher. The list leaves out the state without moments, which lies at +35."]}}